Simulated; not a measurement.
{"formula": "KSn2VF8", "space_group": "P-1", "property": "effective masses", "method": {"name": "r²SCAN+U+rVV10 without spin–orbit coupling or phonons, as the bare bands' conductivity masses, averaged over each edge's carriers at 300 K", "program": "The DFT code and BoltzTraP2 26.3.1"}, "notes": ["A carrier's mass is the harmonic mean over directions.", "The distance to the next band is the least at one k-point, among the states within 0.1 eV of the edge.", "A density-of-states mass is that of one band with both spins which would hold as many carriers.", "The moments are held in their order, which a real crystal may have lost at 300 K. Another order, even of nearly the same energy, can halve or double a heavy mass.", "Values are capped at 50 mₑ. A heavier mass is only rough, and the interpolation's noise can make it far too light.", "These masses can depend strongly on the U, and with the same U two codes differed by a quarter in one of our tests. Real carriers in such a crystal may hop as small polarons, which are left out.", "Coordinates of k are in the reciprocal axes of the conventional cell.", "The remaining notes are on the crystal's structure and ground state.", "In our tests on five chlorides and bromides, the gap in r²SCAN with a U was up to 1.5 eV too narrow. We have tested no fluoride, whose gap may be several eV too narrow.", "r²SCAN+U+rVV10 can choose the wrong magnetic order, or give one to a crystal that really has none."], "caution": "Some of these results are doubtful; see the notes after them.", "structure": {"cell": {"a": 5.296, "b": 5.056, "c": 7.036, "alpha": 95.89, "beta": 97.25, "gamma": 90.75}, "sites": [["K", "1a", 0, 0, 0], ["Sn", "2i", 0.5044, 0.5011, 0.2624], ["V", "1b", 0, 0, 0.5], ["F", "2i", 0.028, 0.289, 0.3528], ["F", "2i", 0.2604, 0.1563, 0.7227], ["F", "2i", 0.2591, 0.832, 0.3618], ["F", "2i", 0.2841, 0.5895, 0.0065]], "relaxed_in": "r²SCAN+U+rVV10 (U = 1 eV on V)", "starting_structure": "a calculated one from the Alexandria database"}, "values": {"electron_mass_mₑ": 30, "electron_masses_by_direction_mₑ": {"at 10° from a": 15, "at 16° from the normal to the ab plane": "over 50", "at 19° from b": "over 50"}, "electron_density_of_states_mass_mₑ": 13, "effective_density_of_conduction_states_at_300_K_per_cm3": 1.2e+21, "conduction_bottom_at": "near k = (0.08, −0.25, 0.09)", "distance_to_the_next_conduction_band_of_its_spin_eV": 1.2, "distance_to_the_conduction_bottom_of_the_other_spin_eV": 0.95, "hole_mass_mₑ": 23, "hole_masses_by_direction_mₑ": {"at 2° from [110]": 10, "at 19° from the normal to the ab plane": "over 50", "at 19° from [1−10]": "over 50"}, "hole_density_of_states_mass_mₑ": 12, "effective_density_of_valence_states_at_300_K_per_cm3": 1.1e+21, "valence_top_at": "near k = (0.31, −0.31, 0.46)", "distance_to_the_next_valence_band_of_its_spin_eV": 0.17, "distance_to_the_valence_top_of_the_other_spin_eV": 0.49}, "ground_state": {"method": "r²SCAN+U+rVV10", "program": "dft", "energy_above_hull_meV_per_atom": 34, "magnetic_order": "ferromagnetic", "kind_of_order_is_decided_in_this_method": false}, "notes_on_the_results": {"notes": ["Electrons, whose edge lies at a point near k = (0.08, −0.25, 0.09): 15.4 mₑ at 10° from a, 53 at 16° from the normal to the ab plane and 65 at 19° from b, with a harmonic mean of 30.3. Their density-of-states mass, that of one band with both spins which would hold as many carriers as all their valleys do, is 13.0 mₑ. At the edge's own wavevector, the next band of its spin lies 1.34 eV higher. Among the states within 0.1 eV of the edge, that vertical distance falls to about 1.20 eV. The other spin's edge lies about 0.95 eV higher.", "Holes, whose edge lies at a point near k = (0.31, −0.31, 0.46): 10.2 mₑ at 2° from [110], 54 at 19° from the normal to the ab plane and 79 at 19° from [1−10], with a harmonic mean of 23.1. Their density-of-states mass, that of one band with both spins which would hold as many carriers as all their valleys do, is 12.2 mₑ. At the edge's own wavevector, the next band of its spin lies 0.26 eV lower. Among the states within 0.1 eV of the edge, that vertical distance falls to about 0.17 eV. The other spin's edge lies about 0.49 eV lower.", "HSE06 puts the conduction bottom at Γ, so the electrons' masses may differ from these.", "HSE06 puts the valence top at zone-boundary point k = (0.5, −0.5, 0), so the holes' masses may differ from these.", "The gap of these bands, 1.85 eV, is well under HSE06's, 3.45, but HSE06 can overstate the gaps of such compounds, so either may be the nearer.", "The remaining notes are on the crystal's structure and ground state.", "The crystal's relaxation moved far from the starting structure.", "The crystal's strongest bonds, judged by their lengths, formed layers before its relaxation, and now form a three-dimensional network.", "The magnetic order is undecided, since the lowest states are too close to rank with confidence."], "on_the_method": {"known_error": "We have no test on magnets or on bands as narrow as its electrons' and holes', whose masses depend strongly on the functional and the U, and whose real carriers often hop as small polarons."}}, "run_times": {"this_property": ["r²SCAN+U+rVV10 single point with band energies, 5 runs (12 atoms, 200 k-points, spin-polarised): from 30 s (bands at 212 k-points) to 40 s (bands at 320 k-points) on 16 vCPUs (Intel Xeon), summing to 3.0 min.", "BoltzTraP2, band interpolation and Boltzmann transport (12 atoms, 5 bands, 313 irreducible k-points): 5 s on 4 vCPUs (AMD EPYC).", "Together these used 48 vCPU-minutes."]}}